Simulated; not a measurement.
{"formula": "Ba5Ta4O15", "space_group": "P-3m1", "property": "the electronic and static permittivities, Born charges and optical vibrations at Γ", "method": {"name": "the dielectric response, starting from the crystal as relaxed in BLYP", "program": "our DFT code", "run_in": "BLYP", "as_run": ["Our DFT code calculated the response to a field and the vibrations at Γ by perturbation theory in BLYP, for the relaxed crystal."], "by_quantity": ["birefringence: BLYP, of the electrons alone, at long wavelengths; in size", "refractive index: BLYP, of the electrons alone, at long wavelengths"], "in_general": "Perturbation theory gives the electronic permittivity and, except in most magnets, the Born charges. Where it can't take the ground state's functional, another stands in. Harmonic vibrations give the ions' part. Against measurements, r²SCAN's electronic permittivity was typically 5% off (HSE06's 2%), at worst 31% high or 66% low, and the top frequency 3%. Across 120 crystals, r²SCAN's static permittivity was typically 4% off below 20, and 21% above. Our DFT code gives the electrons' response and force constants. A repeat uses VASP. Our own scripts take slopes where runs give only forces or Berry phases, impose symmetry and sum rules, find the modes, and apply Gonze and Lee's formulas."}, "notes": ["Our DFT code calculated the response to a field and the vibrations at Γ by perturbation theory in BLYP, for the relaxed crystal."], "structure": {"cell": {"a": 5.907, "c": 12.118}, "sites": [["Ba", "1a", 0, 0, 0], ["Ba", "2d", "1/3", "2/3", 0.2112], ["Ba", "2d", "1/3", "2/3", 0.5655], ["Ta", "2c", 0, 0, 0.312], ["Ta", "2d", "1/3", "2/3", 0.8969], ["O", "3e", 0.5, 0, 0], ["O", "6i", 0.162, 0.838, 0.3841], ["O", "6i", 0.1696, 0.8304, 0.8106]], "relaxed_in": "BLYP", "starting_structure": "a measured one from the Crystallography Open Database"}, "values": {"electronic_permittivity": 4.56, "static_permittivity": 85.0, "refractive_index": 2.136, "birefringence": 0.121, "lowest_optical_vibration_at_Γ_in_cm⁻¹": 49, "highest_vibration_at_Γ_without_the_longitudinal_shift_in_cm⁻¹": 812, "highest_vibration_at_Γ_with_the_longitudinal_shift_in_cm⁻¹": 817}, "notes_on_the_results": {"notes": ["Electronic permittivity ε∞, with the ions held: 4.73 in the plane of a and b and 4.22 along c, with a mean of 4.56. Well below the gap and above the vibrations, the mean gives a refractive index of 2.136, and the birefringence is 0.121, with the lower index for a field along c.", "Born charges in e, as means over directions, with their range over an element's sites: Ba +2.62 to +3.10, Ta +5.69 to +7.00, O −2.94 to −2.38.", "Static permittivity, with the ions free and the cell held: 115 in the plane of a and b and 24.3 along c, with a mean of 85.0. Of the 80.5 that the ions add to the mean, 33.8 comes from the vibration at 49 cm⁻¹ (kinetic energy 68% Ba, 17% O and 14% Ta), 23.3 from that at 103 cm⁻¹ (51% O and 49% Ba) and 8.12 from that at 152 cm⁻¹ (60% Ta, 27% O and 12% Ba). The polar vibrations' mean frequency, weighted by what each adds and taken over inverse squares, is 67 cm⁻¹.", "Optical vibrations at Γ, without the longitudinal shift, run from 49 to 812 cm⁻¹, and number 69. The lowest one's kinetic energy is 68% Ba, 17% O and 14% Ta, and the highest one's 98% O. With the field that a long polar wave brings, the highest frequency in any direction is 817 cm⁻¹."]}, "run_times": {"this_calculation": ["Our DFT code, BLYP DFPT Γ-point phonons, permittivity and Born charges with their ground state (24 atoms, 36 k-points, further k-points of its own for the field's response): 28 s on 16 vCPUs (AMD EPYC).", "Our DFT code, BLYP DFPT Γ-point phonons with their ground state (24 atoms, 108 k-points): 44 s on 16 vCPUs (AMD EPYC).", "Together these used 19 vCPU-minutes."]}}